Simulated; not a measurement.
{"material": "amorphous La₂O₃", "defect": "In in place of La", "method": "These results are calculated by density functional theory, in the hybrid HSE06 unless a key names another functional. The film is modelled by 6 periodic cells, with no surface, which were chosen from 9 for a low energy and a wide gap. First the learned potential PET-MAD-S 1.6 quenched them from the melt at about 400 K/ps, with springs to keep hot anions from pairing. r²SCAN then aged each by keeping whichever of over 100 local disturbances lowered it, and r²SCAN+rVV10 relaxed it to zero stress. Plain r²SCAN then relaxed its atoms once more. Each site is a random La atom of a cell. The film only relaxes about the defect, and isn't melted or annealed with it, so an impurity that was there during growth may be bonded otherwise. Our plane-wave PAW DFT code relaxed each charge at fixed volume and spin, first in r²SCAN (500 eV) from distorted starts and from the neighbouring charges' structures, and then in HSE06 (450 eV) from the best of those, at Γ. Spin–orbit coupling and zero-point motion are left out. Charged cells have Kumagai and Oba's correction, and vertical levels that of Gake et al., both in our own code, with the film's dielectric constants from perturbation theory in r²SCAN, at Γ in one to three of its cells.", "known_error": "In our tests, mostly on vacancies, H and main-group guests in oxides and nitrides, a site's thermodynamic level in HSE06 moved by 0.05 eV in VASP at the same structures (root mean square), by 0.2 in a cell four times as large, and by 0.2 with 60% more starts, which moved a mean of six sites by 0.1. Most hardly moved, and a few by 1 eV or more. Those starts moved HSE06's vertical levels by 0.4 eV, and formation energies in both HSE06 and r²SCAN by 0.2, apart from two sites in Si₃N₄. Where we compared them, HSE06's gaps of such cells lay from about 1.5 eV under measured ones (SiO₂ and AlN) to about 1 over (Nb₂O₅), so whether a level near an edge is in a real film's gap isn't settled.", "check_against_measurements": "In HSE06, eleven vertical levels in amorphous oxides were 0.9 eV from measured absorption, photoemission and detrapping energies (root mean square), which misses our bar of 0.6, though an absorption also has the attraction that these leave out. The error in a change was 1.2 eV, against 2.1 for predicting none. HSE06's thermodynamic levels in two silicate glasses failed against redox potentials in melts: under 80% of pairs were in order, and changes were worse than predicting none. A melt compensates each charge and these cells don't, and the errors follow the defect's charge, by about 1 eV for each unit.", "definitions": "A level is the Fermi level at which two relaxed charges are equal in energy, whatever barrier lies between them. A vertical level keeps the atoms of its first charge, and has no attraction between electron and hole. Each method's edges are its own highest filled and lowest empty levels of the same cell with nothing added. They can be tail states, and they and the film's own traps can lie on the miscoordinated atoms that a fast quench leaves. U is the level at which a charge gains an electron less that at which it loses one. It is given only at sites where every carrier is on or beside the defect, and the spin on the In changes in both steps with no bond between anions made or broken, so its mean needn't be the difference of the mean levels. A carrier counts as spread if under about half of it lies in a sphere of 15 atoms' volume. So small a cell can't hold a shallow, hydrogen-like state. A state with no unpaired electron is spin-restricted. Each method has its own state of each charge, which is the lowest that it found, except that one with a spread carrier has to be 0.7 eV lower to count, and one with a carrier trapped elsewhere 0.5 eV. Charges that weren't tried can be lower, as the film itself can trap further carriers. A bond is any contact within 0.45 Å of the covalent radii's sum that no third atom bridges at over 80°. Formation energies have the Fermi level at the method's own valence edge, and exchange atoms with tetragonal In and double hcp La. They leave out what the glass itself gained, where undoing the defect shows a gain. If the In held all the change, its formal valence would be the charge plus 3. An atom's spin or share is that in its Voronoi cell.", "charges_tried": ["+1", "0", "−1", "−2"], "site": "3 of 6", "place_angstrom": [5.06, 8.24, 4.88], "bonds_of_the_La_that_was_there_in_r2scan": "O at 2.33, O at 2.42, O at 2.42, O at 2.43, O at 2.45, O at 2.56 Å", "the_host_cells_atoms_by_number_of_bonds_in_r2scan": {"La": {"5": 4, "6": 26, "7": 11, "8": 1}, "O": {"3": 3, "4": 49, "5": 10, "6": 1}}, "structure_before_relaxing_made_from_the_r2scan_host": {"lattice_angstrom": [[12.016, 0.162, -0.108], [0.164, 12.496, -0.089], [-0.107, -0.09, 12.37]], "positions_angstrom": {"La1": [8.09, 1.04, 2.44], "La2": [10.42, 8.41, 5.29], "La3": [-0.1, 2.39, 2.33], "La4": [3.98, 11.62, 10.92], "La5": [6.99, 3.82, 8.95], "La6": [6.84, 1.63, 11.67], "La7": [10.46, 0.33, 5.22], "La8": [6.87, 6.96, 11.58], "La9": [8.24, 8.17, 2.29], "La10": [6.95, 2.65, 5.37], "La11": [9.88, 7.03, 9.17], "La12": [1.73, 8.96, 7.64], "La13": [0.61, 5.46, 6.5], "La14": [4.09, 5.59, 7.23], "La15": [5.44, 10.59, 2.0], "La16": [4.31, 4.54, 11.42], "La17": [10.5, 10.83, 1.85], "La18": [2.74, 5.06, 3.24], "La19": [1.53, 2.1, 5.25], "La20": [10.28, 0.56, 11.14], "La21": [1.36, 2.12, 11.33], "La22": [0.82, 9.83, 11.17], "La23": [10.09, 4.97, 3.71], "La24": [1.81, 8.53, 3.94], "La25": [10.39, 3.1, 8.25], "La26": [7.29, 0.26, 8.06], "La27": [10.23, 10.38, 8.37], "La28": [7.69, 10.49, 11.68], "La29": [0.91, -0.04, 8.38], "La30": [6.61, 9.13, 8.41], "La31": [4.17, 1.62, 1.96], "La32": [3.94, 2.12, 8.11], "La33": [3.46, 7.8, 0.71], "La34": [1.84, 11.6, 1.88], "La35": [6.62, 4.45, 1.97], "La36": [7.77, 6.21, 6.21], "La37": [7.89, 10.69, 4.97], "La38": [4.38, 11.75, 5.57], "La39": [9.56, 4.2, 12.11], "La40": [11.58, 7.22, 1.03], "La41": [1.01, 6.06, 10.17], "O42": [9.82, 9.05, 0.65], "O43": [1.26, 7.61, 11.94], "O44": [11.86, 8.51, 9.18], "O45": [8.92, 2.59, 10.29], "O46": [5.72, 7.41, 7.06], "O47": [6.34, 10.86, 6.94], "O48": [0.58, 9.56, 2.28], "O49": [10.22, 6.06, 5.81], "O50": [6.15, 2.35, 3.12], "O51": [3.91, 8.79, 2.81], "O52": [0.32, 0.38, 3.64], "O53": [2.62, 3.73, 6.58], "O54": [11.26, 2.4, 12.38], "O55": [11.62, 11.53, 9.78], "O56": [3.37, 6.47, 4.98], "O57": [8.02, 0.51, 4.67], "O58": [4.53, 4.22, 9.1], "O59": [2.13, 6.62, 8.14], "O60": [2.72, 0.95, 9.76], "O61": [5.93, 1.59, 9.54], "O62": [8.09, 8.43, 10.17], "O63": [5.25, 2.86, 0.33], "O64": [6.81, 4.64, 11.18], "O65": [5.87, 10.48, 10.16], "O66": [5.72, 10.38, 4.26], "O67": [11.59, 5.16, 8.44], "O68": [8.32, 2.35, 7.31], "O69": [7.88, 10.73, 2.4], "O70": [11.08, 4.86, 1.6], "O71": [0.34, 4.13, 4.52], "O72": [11.8, 1.82, 9.55], "O73": [8.12, 6.11, 1.14], "O74": [1.67, 6.81, 2.33], "O75": [3.26, 9.58, 5.79], "O76": [7.74, 4.77, 4.2], "O77": [6.17, 4.46, 6.73], "O78": [0.59, 7.74, 5.82], "O79": [8.89, 12.37, 12.69], "O80": [10.71, 6.13, 11.22], "O81": [5.46, 1.21, 6.56], "O82": [3.86, 12.18, 3.16], "O83": [8.54, 5.4, 8.36], "O84": [1.99, 4.29, 11.29], "O85": [2.57, 0.61, 6.73], "O86": [9.27, 11.73, 6.82], "O87": [14.35, 10.63, 9.37], "O88": [2.57, 0.74, 0.43], "O89": [5.75, -0.14, 0.42], "O90": [3.02, 10.16, 12.54], "O91": [4.43, 5.47, 1.65], "O92": [7.6, 8.12, 4.58], "O93": [12.02, 11.83, 0.25], "O94": [8.65, 11.66, 9.81], "O95": [4.6, 6.82, 11.29], "O96": [10.21, 10.54, 4.2], "O97": [9.96, 2.22, 3.42], "O98": [6.44, 8.77, 0.72], "O99": [10.35, 7.37, 3.17], "O100": [0.09, 10.6, 7.09], "O101": [2.34, 2.74, 2.95], "O102": [8.15, 2.97, 0.99], "O103": [11.69, 1.76, 6.62], "O104": [8.92, 8.48, 7.31], "In105": [5.06, 8.24, 4.88]}}, "gap_in_hse06_ev": 4.67, "gap_in_r2scan_ev": 3.67, "levels": [{"charges": "+1/0", "above_valence_edge_in_hse06_ev": 0.36, "below_conduction_edge_in_hse06_ev": 4.31, "above_valence_edge_in_r2scan_ev": 0.13, "notes_on_hse06": ["Here the spin changes on the atoms beside the In, and hardly on the In itself."]}, {"charges": "0/−1", "above_valence_edge_in_hse06_ev": 3.64, "below_conduction_edge_in_hse06_ev": 1.03, "above_valence_edge_in_r2scan_ev": 2.87}, {"charges": "−1/−2", "above_valence_edge_in_hse06_ev": 2.61, "below_conduction_edge_in_hse06_ev": 2.05, "above_valence_edge_in_r2scan_ev": 2.01}, {"charges": "0/−2", "above_valence_edge_in_hse06_ev": 3.12, "below_conduction_edge_in_hse06_ev": 1.54, "above_valence_edge_in_r2scan_ev": 2.44}], "vertical_levels": [{"from_charge": "+1", "to_charge": "0", "above_valence_edge_in_hse06_ev": 1.93, "below_conduction_edge_in_hse06_ev": 2.74}, {"from_charge": "−1", "to_charge": "0", "above_valence_edge_in_hse06_ev": 2.16, "below_conduction_edge_in_hse06_ev": 2.5}, {"from_charge": "−1", "to_charge": "−2", "above_valence_edge_in_hse06_ev": 4.32, "below_conduction_edge_in_hse06_ev": 0.34}, {"from_charge": "−2", "to_charge": "−1", "above_valence_edge_in_hse06_ev": 1.14, "below_conduction_edge_in_hse06_ev": 3.52}], "u_by_charge_in_hse06_ev": {"−1": -1.02}, "states_in_hse06": [{"charge": "+1", "unpaired_electrons": 1, "carriers": "on or beside the defect", "lowest_of_the_charges_tried_at_fermi_levels": "below 0.36 eV", "formation_energy_in_r2scan_ev": 4.44, "correction_included_in_hse06_ev": -0.04, "bonds_of_the_added_In": "O at 2.06, O at 2.08, O at 2.11, O at 2.11, O at 2.28 Å", "atoms_with_most_spin": [{"atom": "O51", "spin": 0.56, "from_the_added_atom_angstrom": 2.3, "bonds": "In at 2.28, La at 2.54, La at 2.54, La at 2.57 Å"}, {"atom": "O66", "spin": 0.4, "from_the_added_atom_angstrom": 2.1, "bonds": "In at 2.08, La at 2.40, La at 2.47, La at 2.56 Å"}], "other_minima": [{"uncorrected_energy_over_this_in_hse06_ev": -0.39, "unpaired_electrons": 1, "carriers": "some trapped elsewhere in the film"}, {"uncorrected_energy_over_this_in_hse06_ev": -0.27, "unpaired_electrons": 1, "carriers": "some trapped elsewhere in the film"}], "unpaired_electrons_tried_in_either_method": [1], "starts": {"HSE06": 4, "r²SCAN": 13}, "largest_force_ev_per_angstrom": 0.027, "relaxed_positions_of_atoms_that_moved_over_0.15_angstrom": {"La25": [10.46, 2.93, 8.28], "La36": [7.63, 6.33, 6.09], "O46": [5.6, 7.58, 6.81], "O48": [0.65, 9.64, 2.39], "O49": [10.08, 6.1, 5.89], "O51": [4.03, 8.79, 3.0], "O62": [8.16, 8.61, 10.18], "O66": [5.6, 9.92, 4.24], "O67": [11.39, 5.12, 8.46], "O69": [7.77, 10.78, 2.49], "O71": [0.2, 4.05, 4.64], "O75": [3.09, 9.61, 5.82], "O82": [4.04, 12.16, 3.17], "O83": [7.83, 6.08, 8.56], "O89": [5.82, -0.23, 0.28], "O90": [3.14, 10.1, 12.65], "O92": [8.02, 8.18, 4.57], "O94": [8.64, 11.85, 9.8], "O104": [8.94, 8.63, 7.32], "In105": [4.63, 8.32, 5.15]}}, {"charge": "0", "unpaired_electrons": 0, "lowest_of_the_charges_tried_at_fermi_levels": "above 0.36 eV and below 3.12 eV", "formation_energy_in_r2scan_ev": 4.57, "bonds_of_the_added_In": "O at 2.10, O at 2.10, O at 2.13, O at 2.18, O at 2.23 Å", "other_minima": [{"uncorrected_energy_over_this_in_hse06_ev": 0.07, "unpaired_electrons": 0}], "unpaired_electrons_tried_in_either_method": [0], "starts": {"HSE06": 3, "r²SCAN": 9}, "largest_force_ev_per_angstrom": 0.024, "relaxed_positions_of_atoms_that_moved_over_0.15_angstrom": {"La5": [6.99, 4.0, 8.88], "La25": [10.47, 2.94, 8.26], "La36": [7.61, 6.39, 6.06], "O45": [9.02, 2.7, 10.23], "O46": [5.59, 7.66, 6.69], "O49": [10.08, 6.12, 5.88], "O56": [3.44, 6.6, 4.93], "O61": [5.98, 1.76, 9.45], "O62": [8.18, 8.65, 10.17], "O66": [5.7, 10.13, 4.39], "O67": [11.38, 5.12, 8.43], "O68": [8.32, 2.57, 7.28], "O71": [0.18, 4.04, 4.62], "O75": [3.09, 9.62, 5.77], "O77": [6.12, 4.56, 6.61], "O83": [7.76, 6.17, 8.56], "O84": [2.0, 4.25, 11.14], "O86": [9.32, 11.89, 6.84], "O92": [8.02, 8.19, 4.54], "O94": [8.6, 11.88, 9.83], "O97": [9.94, 2.08, 3.34], "O104": [8.91, 8.7, 7.27], "In105": [4.65, 8.41, 4.97]}}, {"charge": "−1", "unpaired_electrons": 1, "carriers": "on or beside the defect", "formation_energy_in_r2scan_ev": 7.43, "correction_included_in_hse06_ev": 0.15, "bonds_of_the_added_In": "O at 2.18, O at 2.22, O at 2.24, O at 2.38, O at 2.44 Å", "atoms_with_most_spin": [{"atom": "In105", "spin": 0.44}], "unpaired_electrons_tried_in_either_method": [1], "starts": {"HSE06": 2, "r²SCAN": 16}, "largest_force_ev_per_angstrom": 0.016, "relaxed_positions_of_atoms_that_moved_over_0.15_angstrom": {"La3": [0.09, 2.35, 2.3], "La4": [4.07, 11.42, 10.79], "La5": [7.0, 3.96, 8.9], "La18": [2.89, 5.14, 3.26], "La25": [10.46, 2.97, 8.27], "La30": [6.71, 9.08, 8.29], "La36": [7.61, 6.33, 6.03], "O46": [5.59, 7.59, 6.85], "O51": [3.78, 8.88, 2.76], "O52": [0.5, 0.43, 3.71], "O56": [3.2, 6.53, 5.04], "O63": [5.09, 2.77, 0.25], "O65": [5.87, 10.34, 10.04], "O66": [5.72, 10.17, 4.34], "O67": [11.42, 5.14, 8.44], "O68": [8.32, 2.54, 7.3], "O71": [0.25, 4.06, 4.65], "O83": [7.88, 6.04, 8.48], "O86": [9.34, 11.87, 6.82], "O88": [2.07, 1.15, 0.96], "O89": [5.73, -0.28, 0.24], "O92": [8.08, 8.25, 4.6], "O97": [10.07, 2.06, 3.26], "O101": [2.53, 2.87, 3.25], "O104": [8.98, 8.66, 7.33], "In105": [4.84, 8.25, 4.87]}}, {"charge": "−2", "unpaired_electrons": 0, "carriers": "on or beside the defect", "lowest_of_the_charges_tried_at_fermi_levels": "above 3.12 eV", "formation_energy_in_r2scan_ev": 9.44, "correction_included_in_hse06_ev": 0.38, "bonds_of_the_added_In": "O at 2.16, O at 2.35, O at 2.38, La at 3.60 Å", "unpaired_electrons_tried_in_either_method": [0, 2], "starts": {"HSE06": 2, "r²SCAN": 30}, "largest_force_ev_per_angstrom": 0.018, "relaxed_positions_of_atoms_that_moved_over_0.15_angstrom": {"La1": [8.21, 1.13, 2.44], "La3": [0.16, 2.21, 2.3], "La4": [4.05, 11.47, 10.73], "La23": [10.21, 4.85, 3.69], "La24": [2.04, 8.44, 4.09], "La30": [6.71, 9.07, 8.25], "La34": [1.92, 11.36, 1.98], "La38": [4.36, 11.57, 5.61], "O46": [5.8, 7.44, 6.88], "O48": [0.5, 9.54, 2.59], "O51": [3.48, 9.34, 2.46], "O52": [0.49, 0.34, 3.72], "O53": [2.65, 3.66, 6.74], "O56": [2.76, 6.23, 5.16], "O63": [5.14, 2.77, 0.28], "O65": [5.87, 10.34, 10.02], "O66": [5.7, 10.08, 4.32], "O75": [3.0, 9.73, 5.87], "O76": [7.85, 4.64, 4.18], "O82": [4.03, 12.18, 3.19], "O88": [2.08, 1.09, 0.94], "O89": [5.71, -0.31, 0.22], "O90": [2.86, 10.28, 12.3], "O92": [7.94, 8.18, 4.63], "O93": [12.0, 11.66, 0.3], "O97": [10.13, 2.08, 3.28], "O100": [0.04, 10.76, 7.1], "O101": [2.53, 2.78, 3.23], "In105": [5.58, 7.94, 4.59]}}]}